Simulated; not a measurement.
{"formula": "C10H14F6N2O4V2", "space_group": "P-1", "property": "effective masses", "method": {"name": "r²SCAN+rVV10 without spin–orbit coupling or phonons, as the bare bands' conductivity masses, averaged over each edge's carriers at 300 K", "program": "The DFT code and BoltzTraP2 26.3.1"}, "notes": ["A carrier's mass is the harmonic mean over directions.", "The distance to the next band is the least at one k-point, among the states within 0.1 eV of the edge.", "A density-of-states mass is that of one band with both spins which would hold as many carriers.", "The moments are held in their order, which a real crystal may have lost at 300 K. Another order, even of nearly the same energy, can halve or double a heavy mass.", "Values are capped at 50 mₑ. A heavier mass is only rough, and the interpolation's noise can make it far too light.", "Coordinates of k are in the reciprocal axes of the conventional cell.", "The remaining notes are on the crystal's structure and ground state.", "Without a U, the gap in r²SCAN+rVV10 of a compound with moments on an open d shell can be several times too narrow.", "r²SCAN+rVV10 can choose the wrong magnetic order, or give one to a crystal that really has none."], "caution": "Some of these results are doubtful; see the notes after them.", "structure": {"cell": {"a": 5.456, "b": 7.158, "c": 9.331, "alpha": 101.96, "beta": 98.72, "gamma": 95.44}, "sites": [["N", "2i", 0.0148, 0.1631, 0.221], ["H", "2i", 0.0255, 0.0613, 0.2866], ["H", "2i", 0.1077, 0.2355, 0.5758], ["H", "2i", 0.2704, 0.7223, 0.6851], ["H", "2i", 0.2505, 0.3993, 0.5061], ["H", "2i", 0.2968, 0.477, 0.8387], ["H", "2i", 0.3076, 0.2889, 0.9613], ["H", "2i", 0.3047, 0.0562, 0.1271], ["V", "2i", 0.4152, 0.794, 0.3723], ["C", "2i", 0.0034, 0.4281, 0.0464], ["C", "2i", 0.1511, 0.711, 0.7663], ["C", "2i", 0.1609, 0.577, 0.853], ["C", "2i", 0.1751, 0.2939, 0.0371], ["C", "2i", 0.1773, 0.1636, 0.1267], ["O", "2i", 0.2563, 0.2749, 0.5354], ["O", "2i", 0.4359, 0.719, 0.2006], ["F", "2i", 0.0861, 0.8742, 0.345], ["F", "2i", 0.2598, 0.5844, 0.4348], ["F", "2i", 0.4246, 0.9441, 0.6025]], "relaxed_in": "r²SCAN+rVV10", "starting_structure": "a measured one from the Crystallography Open Database"}, "values": {"electron_mass_mₑ": 3.6, "electron_masses_by_direction_mₑ": {"at 2° from a": 1.4, "at 15° from b": 16, "at 15° from the normal to the ab plane": 34}, "electron_density_of_states_mass_mₑ": 5.0, "effective_density_of_conduction_states_at_300_K_per_cm3": 2.8e+20, "conduction_bottom_at": "zone-boundary point k = (0.5, 0, 0)", "distance_to_the_next_conduction_band_of_its_spin_eV": 1.4, "distance_to_the_conduction_bottom_of_the_other_spin_eV": 0.0, "hole_mass_mₑ": "over 50", "hole_masses_by_direction_mₑ": {"at 2° from [1−10]": 35, "at 15° from [110]": "over 50", "at 3° from the normal to the ab plane": "over 50"}, "hole_density_of_states_mass_mₑ": 14, "effective_density_of_valence_states_at_300_K_per_cm3": 1.3e+21, "valence_top_at": "zone-boundary point k = (0.5, 0, 0)", "distance_to_the_next_valence_band_of_its_spin_eV": 0.02, "distance_to_the_valence_top_of_the_other_spin_eV": 2.72}, "ground_state": {"method": "r²SCAN+rVV10", "program": "dft", "energy_above_hull_meV_per_atom": 145, "magnetic_order": "ferromagnetic", "kind_of_order_is_decided_in_this_method": false}, "notes_on_the_results": {"notes": ["Holes, whose edge lies at the zone-boundary point k = (0.5, 0, 0): 34.7 mₑ at 2° from [1−10], 120 at 15° from [110] and 440 at 3° from the normal to the ab plane, with a harmonic mean of 76. Their density-of-states mass, that of one band with both spins which would hold as many carriers as all their valleys do, is 13.8 mₑ. At the edge's own wavevector, the next band of its spin lies 0.09 eV lower. Among the states within 0.1 eV of the edge, that vertical distance falls to about 0.02 eV. The other spin's edge lies about 2.72 eV lower.", "The gap of these bands, 0.53 eV, is well under HSE06's, 2.54, but HSE06 can overstate the gaps of such compounds, so either may be the nearer.", "The real crystal may be a metal, without these band edges.", "The remaining notes are on the crystal's structure and ground state.", "The magnetic order is undecided, since the lowest states are too close to rank with confidence."], "on_the_method": {"known_error": "We have no test on magnets or on crystals of molecules or on bands as narrow as its electrons' and holes', whose masses depend strongly on the functional, and whose real carriers often hop as small polarons."}}, "run_times": {"this_property": ["r²SCAN+rVV10 single point with band energies, 5 runs (38 atoms, 140 k-points, spin-polarised): from 33 s (bands at 82 k-points) to 71 s (bands at 320 k-points) on 16 vCPUs, summing to 4.5 min.", "BoltzTraP2, band interpolation and Boltzmann transport (38 atoms, 4 bands, 424 irreducible k-points): 5 s on 4 vCPUs (AMD EPYC).", "Together these used 72 vCPU-minutes."]}}